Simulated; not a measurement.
{"formula": "MnPd", "space_group": "P4/mmm", "property": "lattice thermal conductivity", "of": {"temperature_K": 300}, "method": {"name": "the phonons' Boltzmann equation with three-phonon, four-phonon and isotope scattering but none by electrons or spins, and wave-like tunnelling between branches, on forces from r²SCAN", "program": "The DFT code, phono3py 4.13 and FourPhonon 1.3, with our own scripts for the force constants", "known_error": "In our test on six metals, against the lattice's part in published calculations that have the electrons' scattering, three came within 15% and three were about 2 to 4 times too high, and four carbides and nitrides that we checked for their high values were 4 to 9 times too high."}, "notes": ["The conductivity is a mean over directions, for the perfect lattice as it is at 0 K, whether or not that survives to this temperature.", "The force constants were fitted to the forces in 78 randomly displaced supercells, without the long-range forces of Born charges, which need a gap.", "The forces are those of the antiferromagnetic state that was calculated, at 0 K. Heat that the spins carry is left out, and so is their scattering of phonons. That scattering would lower the lattice's part, above all where the spins are disordered.", "In r²SCAN the crystal has no gap, or one of under 0.1 eV. Heat that electrons carry, which is most of a good metal's, is left out, and so is their scattering of phonons. In our test, InAs, InSb and black phosphorus, whose calculated gaps are under 0.1 eV, came within 13% of their measured conductivities. Cu, TiC and θ-TaN came within 15% of the lattice's part in published calculations that have that scattering, but W was 4 times as high. Al was about 2 to 3.5 times as high as published even without it. TiN, HfN, TaC and NbC, which were checked for their high values, were 4 to 9 times as high as published lattice parts.", "The strongest bonds set the cubic forces' share, which says little of a loosely held atom.", "The carriers' medians are weighted by the heat that each mode carries, and that of the free path needn't be the product of the other two. These medians follow whichever modes still carry the heat, so more scattering can raise them.", "Branches are counted from the lowest at each wavevector.", "The phonons' mesh has 10,051 wavevectors, and a listed mode's share of the heat is that of all its equivalent wavevectors together. The modes nearest Γ also stand for the longer waves that the mesh misses, so their shares, and those of the lowest frequencies, depend on the mesh.", "The grains' walls are taken to scatter every phonon. The values by axis within one grain have the bulk crystal's tunnelling.", "The heat capacity and the diffusivity too are the vibrations' alone.", "The supercells' electrons are smeared by 0.2 eV, which weakens any anomaly that comes from the Fermi surface.", "Wavevectors q are in the reciprocal axes of the conventional cell.", "The remaining notes are on the crystal's structure and ground state.", "r²SCAN can give a metal moments that are too large, or that the real one lacks, and can choose the wrong order.", "r²SCAN's large moments on Mn made several metals' volumes over 5% too large in our tests."], "values": {"conductivity_W_per_m_K": 13, "conductivity_by_axis_W_per_m_K": {"a": 14, "b": 14, "c": 12}, "isotopically_pure_conductivity_W_per_m_K": 14, "conductivity_in_100_nm_grains_W_per_m_K": 10, "conductivity_by_axis_within_one_100_nm_grain_W_per_m_K": {"a": 11, "b": 11, "c": 8.3}, "frequency_below_which_heat_is_carried_in_100_nm_grains_cm-1": {"50%": 118, "90%": 183}, "percent_of_heat_by_the_lowest_three_branches_in_100_nm_grains": 80, "lattice_thermal_diffusivity_mm2_per_s": 4.9, "isochoric_heat_capacity_MJ_per_m3_K": 2.67, "heat_carriers": {"median_free_path_nm": 14, "median_speed_km_per_s": 2.2, "median_lifetime_ps": 7.0, "percent_of_heat_capacity_that_carries_half_the_heat": 8.2}, "frequency_below_which_heat_is_carried_cm-1": {"50%": 107, "90%": 178}, "percent_of_heat_by_frequency_cm-1": {"0 to 20": 3, "20 to 40": 12, "40 to 60": 9, "60 to 80": 9, "80 to 100": 12, "100 to 120": 14, "120 to 140": 15, "140 to 160": 9, "160 to 180": 8, "180 to 200": 6, "over 200": 3}, "percent_of_heat_by_branch": {"1": 25, "2": 24, "3": 34, "4": 11, "5": 5, "6": 1}, "modes_that_carry_the_most_heat": [{"branch": 3, "at": "q = (0, 0, 1/19)", "equivalent_wavevectors": 2, "frequency_cm-1": 24, "speed_km_per_s": 4.8, "lifetime_ps": 330, "percent_of_heat": 3.1}, {"branch": 3, "at": "q = (1/23, 0, 0)", "equivalent_wavevectors": 4, "frequency_cm-1": 26, "speed_km_per_s": 5.0, "lifetime_ps": 98, "percent_of_heat": 2.1}, {"branch": 3, "at": "q = (1/23, 0, 1/19)", "equivalent_wavevectors": 8, "frequency_cm-1": 38, "speed_km_per_s": 5.3, "lifetime_ps": 25, "percent_of_heat": 1.0}, {"branch": 3, "at": "q = (1/23, 1/23, 0)", "equivalent_wavevectors": 4, "frequency_cm-1": 33, "speed_km_per_s": 4.6, "lifetime_ps": 61, "percent_of_heat": 0.9}, {"branch": 1, "at": "q = (1/23, 0, 1/19)", "equivalent_wavevectors": 8, "frequency_cm-1": 17, "speed_km_per_s": 2.3, "lifetime_ps": 97, "percent_of_heat": 0.8}, {"branch": 1, "at": "q = (1/23, 0, 0)", "equivalent_wavevectors": 4, "frequency_cm-1": 12, "speed_km_per_s": 2.4, "lifetime_ps": 130, "percent_of_heat": 0.7}, {"branch": 3, "at": "q = (1/23, 1/23, 1/19)", "equivalent_wavevectors": 8, "frequency_cm-1": 46, "speed_km_per_s": 5.1, "lifetime_ps": 17, "percent_of_heat": 0.6}, {"branch": 1, "at": "q = (1/23, 1/23, 1/19)", "equivalent_wavevectors": 8, "frequency_cm-1": 20, "speed_km_per_s": 2.7, "lifetime_ps": 60, "percent_of_heat": 0.6}], "heat_capacity_weighted_anharmonic_linewidth_percent_of_frequency": 0.8, "cubic_forces_at_classical_thermal_displacements_percent_of_harmonic": 16, "four_phonon_percent_of_heat_carrying_phonons_scattering": 12, "tunnelling_percent_of_conductivity": 0}, "structure": {"cell": {"a": 2.847, "c": 3.626}, "sites": [["Mn", "1a", 0, 0, 0], ["Pd", "1d", 0.5, 0.5, 0.5]], "relaxed_in": "r²SCAN", "starting_structure": "a measured one from the Crystallography Open Database"}, "ground_state": {"method": "r²SCAN", "program": "dft", "energy_above_hull_meV_per_atom": 0, "magnetic_order": "antiferromagnetic"}, "notes_on_the_results": {"notes": ["The conductivity would be 20% higher without four-phonon scattering, and 6% lower in the relaxation-time approximation.", "Our own correction for the longest sound waves, which phono3py's mesh samples poorly, gives 5% of the conductivity.", "By the fitted force constants, the lowest optical mode at Γ is 179 cm⁻¹, moving the atoms mostly perpendicular to c, with 66% of its kinetic energy on Mn and 34% on Pd; and the lowest mode of the waves that double the cell, at R, is 87 cm⁻¹, with 76% of its kinetic energy on Pd and 24% on Mn.", "A separate calculation of its harmonic spectrum, by frozen waves, found no imaginary mode at its own wavevectors."]}, "run_times": {"this_property": ["Drawing of randomly displaced supercells: 1 s on 4 vCPUs (AMD EPYC).", "r²SCAN single point, 82 runs (spin-polarised): from 19 s (16 atoms, 4×4×4 k-mesh) to 2.2 min (32 atoms, 100 k-points) on 16 vCPUs (AMD EPYC), summing to 63 min.", "phono3py and FourPhonon, phonon Boltzmann transport with three-phonon scattering and randomly sampled four-phonon processes, after a fit of force constants to given forces (2 atoms, 10,051 three-phonon q-points): 4.8 min on 16 vCPUs (AMD EPYC).", "Together these used 18 vCPU-hours."]}}